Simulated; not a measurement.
{"formula": "Tl2Mn3F8", "space_group": "C2/m", "property": "Bader charges", "method": {"name": "r²SCAN+U (U = 1.7 eV on Mn), with Bader's analysis of the density", "program": "our DFT code", "known_error": "In our tests on over 100 crystals, our DFT code's and VASP's mean charges of an element differed by 0.01 e in the median, and by about 0.3 e at most, in perchlorates, where our DFT code's match a calculation with all the electrons."}, "notes": ["A Bader charge is not an oxidation state: in a salt it's usually smaller, and in an alloy it also counts how the atoms share the space.", "Our own script averages the atoms' charges, and gives any maximum of the density on a bond between two like atoms of a non-metal or metalloid to those atoms.", "The values leave out spin–orbit coupling.", "The remaining notes are on the crystal's structure and ground state.", "In our tests on five chlorides and bromides, the gap in r²SCAN with a U was up to 1.5 eV too narrow. We have tested no fluoride, whose gap may be several eV too narrow.", "With spin–orbit coupling a gap in r²SCAN+U is usually too narrow, so it needn't be nearer the real one than the gap without.", "r²SCAN+U can choose the wrong magnetic order, or give one to a crystal that really has none."], "caution": "The crystal's structure or ground state is in some doubt; see the notes after the results.", "structure": {"cell": {"a": 13.099, "b": 6.594, "c": 5.639, "beta": 109.36}, "sites": [["Tl", "4i", 0.2855, 0, 0.8342], ["Mn", "2a", 0, 0, 0], ["Mn", "4h", 0, 0.2573, 0.5], ["F", "4i", 0.0853, 0, 0.4006], ["F", "4i", 0.4023, 0, 0.537], ["F", "8j", 0.0886, 0.2224, 0.884]], "relaxed_in": "r²SCAN+U (U = 1.7 eV on Mn)", "starting_structure": "a calculated one from the Alexandria database"}, "values": {"mean_charges_e": {"Tl": 0.88, "Mn": 1.64, "F": -0.84}, "mean_basin_volumes_Å3": {"Tl": 32.8, "Mn": 10.3, "F": 16.1}}, "ground_state": {"method": "r²SCAN+U", "program": "our DFT code", "energy_above_hull_meV_per_atom": 56, "magnetic_order": "ferromagnetic", "kind_of_order_is_decided_in_this_method": false}, "notes_on_the_results": {"notes": ["The basins leave out 2% of the cell, where the density is under 0.001 electrons per bohr³.", "The remaining notes are on the crystal's structure and ground state.", "The magnetic order is undecided, since the lowest states are too close to rank with confidence.", "The gap depends on the order: in r²SCAN+U and on the same k-points, another state, with opposed spins and no net moment, has a gap that is 0.13 eV wider."]}, "run_times": {"this_property": ["Our DFT code, r²SCAN+U single point with Bader charges (13 atoms, 192 k-points, spin-polarised): 45 s on 16 vCPUs (Intel Xeon)."]}}